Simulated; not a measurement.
{"formula": "Y2Cu15Al2", "space_group": "R-3m", "property": "optical response and colour of a metal", "method": {"name": "r²SCAN", "program": "dft", "known_error": "In our tests on 21 metals, its reflectance near 633 nm missed the measured one by 4 percentage points in the median, but by 19 to 28 in copper, TiN and AuAl₂, and in an earlier test by 38 in VN."}, "notes": ["The spectrum is that of independent particles, without local fields or spin–orbit coupling. The free electrons' damping isn't calculated, but taken as 0.1 eV. The transitions between bands are smeared by 0.1 eV, and their lifetimes, which would smooth peaks and dips, are left out.", "A reflectance is a flat surface's at normal incidence, and the colour is that of its mirror reflection in daylight. They and ε are means over polarisations. The film is free-standing and has that mean ε, and the sunlight is AM1.5G. The sphere is far smaller than the wavelength, and a value for a range is a mean over photon energy.", "r²SCAN puts the filled d bands of Cu too high, so any transitions from them begin too low, in a true metal by some tenths of an eV.", "The lowest plasmon is taken as the first energy at which ε₁ rises through zero with an ε₂ under 2, or under 5 if that zero is sharp. The strongest peak of energy loss can lie far higher. Over 8 eV ε₁ often grazes zero, so the plasmon can be many eV wide, and another zero could have counted. Its energy hasn't been tested against measurement."], "values": {"unscreened_plasma_energy_of_free_electrons_eV": 4.79, "least_unscreened_plasma_energy_over_polarisations_eV": 4.67, "polarisation_of_plasmon_and_onset": "none, as they are those of the mean ε", "lowest_plasmon_eV": 12.53, "interband_onset_eV": null, "reflectance_percent": {"450 nm": 60, "550 nm": 64, "633 nm": 68, "650 nm": 71}, "permittivity_at_633_nm": {"ε1": -11, "ε2": 11}, "interband_ε2": {"0.5 eV": 164, "0.75 eV": 76, "1 eV": 36, "1.25 eV": 21, "1.5 eV": 14, "2 eV": 11, "3 eV": 7.6, "5 eV": 6.1}, "plasmonic_quality_−ε1/ε2_at_633_nm": 0.97, "colour_CIELAB": {"L*": 84, "a*": 2, "b*": 4, "C*": 4}, "sunlight_absorbed_by_an_opaque_piece_percent": 25, "daylight_through_a_10_nm_film_percent": 33, "width_of_hyperbolic_range_eV": 0.0, "absorption_of_a_small_sphere_in_water_um2_per_um3": {"400 to 700 nm": 23, "700 to 1350 nm": 2.7}, "mean_interband_ε2_from_800_to_2500_nm": 52}, "structure": {"cell": {"a": 8.468, "c": 12.582}, "sites": [["Y", "6c", 0, 0, 0.3496], ["Cu", "9d", 0.5, 0, 0.5], ["Cu", "18f", 0.2942, 0, 0], ["Cu", "18h", 0.1669, 0.8331, 0.4858], ["Al", "6c", 0, 0, 0.1031]], "relaxed_in": "r²SCAN", "starting_structure": "a calculated one from the Alexandria database"}, "ground_state": {"method": "r²SCAN", "program": "dft", "energy_above_hull_meV_per_atom": 31, "magnetic_order": "none"}, "notes_on_the_results": {"notes": ["The free electrons' plasma energy is 4.79 eV (4.8 across c and 4.7 along c). With the transitions between bands, the lowest plasmon lies at 12.53 eV, where the mean ε₁ rises through zero and ε₂, with the free electrons' part, is 1.3.", "The mean ε₂ of the transitions between bands is already over 1 at 0.3 eV, the lowest energy that is looked at, so no onset is given. A clear window, in which it stays under 1 just above the plasmon, is looked for only where the plasmon lies under 5 eV.", "At 633 nm, depending on the polarisation, it reflects 72% across c and 62% along c, a contrast of 10 points.", "The absorption of a small sphere of it in water has no strong, clear peak between 0.5 and 5 eV, but rises to 81 μm² per μm³ by 5 eV. The sphere's plasmon needs ε₁ near −3.5 and a small ε₂."]}, "run_times": {"this_property": ["r²SCAN single point with independent-particle optics (19 atoms, 256 k-points, 249 bands, k·p interpolation between the k-points): 3.3 min on 4 vCPUs (Intel Xeon)."]}}